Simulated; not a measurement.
{"defect": "interstitial O", "place": "6.3 Å into the amorphous Al₂O₃ from interface 2, the lower (001) face of Ge under Al₂O₃", "stack": "Al₂O₃ on Ge(001)", "series": ["interstitial O in a stack of Al₂O₃ on Ge(001), by its depth at interface 2, the lower (001) face of Ge under Al₂O₃"], "model": "The clean cell has 242 atoms and is 11.4 × 11.4 Å in the plane. It repeats 17 Å of Ge and 13 Å of amorphous Al₂O₃, with no vacuum. The cell is a periodic stack of 17 Å of Ge(001), at its own r²SCAN lattice in the plane, and 13 Å of amorphous Al₂O₃, of about 3.1 g/cm³. The channel's two faces have 25 Ge–O and 4 Ge–H bonds, and 2 Ge–Ge between their own atoms. The film has just enough oxygen to close every shell. The learned potentials NEP89 and PET-MAD melted the film and cooled it over about 140 ps, with restraints that kept the faces' chosen bonds, the layers and a small dipole, and kept it from crystallising. It was chosen from several such quenches for a clean gap and a weak field in the channel, in r²SCAN. r²SCAN made and undid 12 defects in it, to let it settle, and relaxed its atoms and its period. A real interface has many local structures, and this is only one model. ", "method": "Plane-wave PAW DFT in our DFT code, with waves that fade out about a cutoff of 510 eV and end at 561, the one k-point (¼, ¼, ¼) and 0.01 eV of Gaussian smearing. The meta-GGA r²SCAN and the screened hybrid HSE06 each relaxed all the atoms, at a fixed lattice. The learned potential PET-MAD, which knows no charge, relaxed 120 starts near this site and proposed 30 forms. Rough neutral single points, and then the relaxed states' orbitals, suggested which charges could be stable with the Fermi level between about -1.6 and 2.5 eV on HSE06's scale below. No charge past ±4 was tried, nor past ±2 in a cell that differs from the clean one only by an O atom or an added H. r²SCAN relaxed the likeliest forms, and some that were built by rule, with the charge 0 or −2. In each charge that it held, it also relaxed any new form among the lowest two that another learned potential found from those forms and 32 or more distortions. That search had two rounds, whose starts and forms are counted together, repeats included. The second had more and other distortions, and handed up to twice as many forms to r²SCAN. HSE06 relaxed the lowest of them and further starts, with the charge 0. Each charge's lowest state was then solved again, in every functional, with a free spin and a search for lower electronic states. A charge counts only if it stays at the defect. Its periodic images are removed by this study's own solution of Komsa and Pasquarello's model, with a Gaussian charge and a fitted dipole between layers of calculated permittivity, lined up at the far atoms. As a check, HSE06 relaxed each state again in a cell of twice the area, without that search. A layer's band edges are calculated apart, in the same functional on a k-mesh, and lined up by the potential at its inner atoms. They are the bulk material's, and lack a thin layer's confinement, though a monolayer's are those of the lone sheet. A crystal's have r²SCAN's shift from spin–orbit coupling, which nothing else has, and a glass's lie in the tails of its bands. No energy has vibrations or temperature.", "known_errors": "Against 10 measured levels of dangling bonds at Si and SiC under SiO₂, HSE06 was 0.58 eV off on average (28% of the gap). That failed our check, as it did no better between like cases than predicting no change. On Si its +1/0 levels were on average 0.31 eV too low (28%), and its 0/−1 levels 0.13 eV too high (12%). On SiC those of a C adatom over a second-layer C, which may not be the measured centre, were 2.01 eV too high (62%). Against 46 measured levels of main-group defects in bulk crystals, placed in the middle of such stacks' channels, HSE06 gave a value for 43, and was 0.13 eV off on average (7% of the gap). That missed our marks, but beat predicting no change between like cases. Against 24 measured levels of transition metals placed likewise, HSE06 was 0.18 eV off on average (13% of the gap). That passed our check. Against 9 measured levels in insulators, which are less surely assigned, HSE06 gave a value for 7, and was 0.54 eV off on average (8% of the insulator's calculated gap), mostly too low. That missed our marks, but beat predicting no change between like cases. Against 36 measured valence offsets at insulators, HSE06 was 0.73 eV off on average (36% of their size), mostly too low. That missed our marks, but beat predicting no change between like cases. HSE06's isotropic hyperfine couplings were a median of 22% from 9 measured ones. That missed our marks, but beat predicting no change between like cases. This stack's HSE06 barrier for holes from Ge into amorphous Al₂O₃, as a mean over its interfaces, is 0.90 eV (28%) under one laboratory's measurement. A 4×4 k-mesh moved r²SCAN's formation energies of seven defects by up to 0.03 eV (about 1%) in a stack on Si that is 12 Å wide, and a Si vacancy's by 0.18 eV (about 5%) in one of 11 Å. The search for forms had one round unless the method says two, and it can miss a lower one, above all in a glass. After one round, a harder search put some charge over 0.1 eV lower in r²SCAN in 18 of 70 random defects, by 0.55 eV on average (19% of those formation energies) and up to 1.3. After two, a third round did so in 8 of 50 others, by 0.47 eV on average (23% of those formation energies) and up to 1.0. A state with fewer than two unpaired electrons had our DFT code's light search for lower electronic states, and its standard one lowered none of 180 such states. In 139 defects, VASP's r²SCAN levels on the same structures differed by 0.02 eV on average (0.8% of the first layer's HSE06 gap).", "notes": ["Other charges were tried only in r²SCAN, which gave none that HSE06 took up. This cell can't show a shallow level.", "The defect may have further levels in its own layer's wider gap, since a charge whose orbital lies in the bands of Ge can't be kept on it here."], "conventions": "Edges, levels and orbitals count from each functional's own valence edge of Ge, where that layer comes nearest to the defect. A formation energy has the Fermi level there, and exchanges atoms with O₂ molecules. Atoms keep their numbers in the clean stack. The near atoms' places count from the defect's centre, with z across the layers. Each is at its periodic image nearest that, so a bond may cross the cell's edge. An IAO charge is an atom's charge in our DFT code's intrinsic atomic orbitals.", "band_edges_eV": {"HSE06": {"Ge": {"valence": 0.0, "conduction": 0.67}, "amorphous Al₂O₃": {"valence": -2.27, "conduction": 3.17}}, "HISS": {"Ge": {"valence": 0.0, "conduction": 0.93}, "amorphous Al₂O₃": {"valence": -2.7, "conduction": 3.81}}, "TASK": {"Ge": {"valence": 0.0, "conduction": 0.73}, "amorphous Al₂O₃": {"valence": -1.79, "conduction": 4.33}}, "r²SCAN": {"Ge": {"valence": 0.0, "conduction": 0.26}, "amorphous Al₂O₃": {"valence": -1.65, "conduction": 2.72}}, "G₀W₀ from HSE06, in the bulk crystal, on HSE06's scale, with no like correction to the defect's levels": {"known_error": "G₀W₀'s edges aren't shown to be better than the hybrids'.", "Ge": {"valence": -0.51, "conduction": 0.27}}}, "lowest held charges as the Fermi level rises through the gap of Ge": {"HSE06": ["0"], "HISS": ["0"], "TASK": ["0"], "r²SCAN": ["0"]}, "charge_states": [{"charge": "0", "formation_energy_eV": {"HSE06": 1.68, "HISS": 1.67, "r²SCAN": 1.49}, "in_HSE06": {"net_spin_moment_mu_B": 0, "atoms": [{"atom": "O243", "bonds_angstrom": {"O210": 1.492, "Al226": 1.853}, "bond_angles_degrees": [67.4], "iao_charge": -0.46}], "new_bonds_angstrom": {"O210–O243": 1.49, "Al226–O243": 1.85}, "largest_move_of_a_host_atom_angstrom": {"within 5 Å": 0.53, "beyond": 0.1}, "included_correction_for_periodic_images_eV": 0.0, "near_atoms_angstrom": {"O243": [0.0, 0.0, 0.0], "O210": [-0.45, 0.93, 1.08], "Al226": [0.32, -0.67, 1.7], "Al144": [-0.01, 0.51, -2.23], "Al185": [-0.81, 2.34, 0.08], "O202": [1.18, -0.87, -2.02], "O128": [0.79, -2.28, 0.92], "O119": [1.68, 1.54, -1.52], "O225": [-1.09, 2.09, -1.62], "Al122": [2.54, 0.02, -1.38], "O228": [-2.9, -0.21, -0.05], "O164": [2.85, -0.54, 0.29], "O193": [-1.59, -0.39, -2.52], "O142": [1.73, -0.07, 2.76], "O221": [-0.83, -1.07, 3.0], "O125": [2.52, 2.15, 1.18], "O163": [0.55, 3.48, 0.18]}}, "change of HSE06's formation energy in a cell of twice the area, eV": -0.01, "higher_forms_without_the_electronic_search": {"HSE06": [{"eV_higher": 0.03, "net_spin_moment_mu_B": 0, "new_bonds_angstrom": {"Al185–O243": 2.02, "O210–O243": 1.52, "Al226–O243": 1.88}}], "r²SCAN": [{"eV_higher": 0.14, "net_spin_moment_mu_B": 0, "new_bonds_angstrom": {"Al185–O243": 1.84, "O210–O243": 1.58, "Al226–O243": 1.8}}, {"eV_higher": 0.19, "net_spin_moment_mu_B": 0, "new_bonds_angstrom": {"O128–O243": 1.5, "Al171–O243": 1.93, "Al226–O243": 1.85}, "broken_bonds_angstrom": {"O128–Al226": 2.65}}, {"eV_higher": 0.4, "net_spin_moment_mu_B": 0, "new_bonds_angstrom": {"O119–O243": 1.55, "Al122–O243": 2.02, "Al144–O243": 1.97, "Al185–O243": 2.06}, "broken_bonds_angstrom": {"O119–Al144": 2.67}}]}}], "to_add_to_HSE06's_formation_energies_eV": {"with O from amorphous Al₂O₃ that is in equilibrium with the element Al": 5.0}, "charges_tried_and_not_held": {"r²SCAN": {"−2": "the charge or a change of bonds went elsewhere in the stack"}}, "agreement_of_the_functionals": {"formation_energies_of_one_sign": "1 of 1"}, "run_times": ["r²SCAN relaxation in our DFT code (242 atoms): 102 s on 16 vCPUs (AMD EPYC).", "search of the defect's forms with the learned potential PET-MAD, 2 runs (243 atoms): 465 to 569 s each on 16 vCPUs (Intel Xeon).", "r²SCAN single point with a search for lower states in our DFT code (242 atoms): 150 s on 16 vCPUs (AMD EPYC).", "r²SCAN rough single points on the proposed forms in our DFT code, 7 runs (243 atoms): 214 to 298 s each on 16 vCPUs (AMD EPYC 9755, Intel Xeon, Intel Xeon 6975P-C).", "r²SCAN relaxation in our DFT code, 13 runs (243 atoms): 12 to 24 s each on one H100.", "relaxations with a learned potential, and not DFT, 2 runs (243 atoms): 4 to 20 s each on one shared H100.", "r²SCAN single point with a search for lower states in our DFT code (243 atoms): 14 s on one H100.", "HSE06 relaxation in our DFT code (242 atoms): 231 s on 32 vCPUs (AMD EPYC).", "HSE06 single point with a search for lower states in our DFT code, 2 runs (242 to 243 atoms): 46 to 51 s each on one H100.", "HSE06 relaxation in our DFT code, 4 runs (243 to 485 atoms): 21 to 53 s each on one H100.", "HISS single point with a search for lower states in our DFT code (243 atoms): 64 s on one H100.", "HISS single point with a search for lower states in our DFT code (242 atoms): 83 s on one H200.", "TASK single point with a search for lower states in our DFT code (243 atoms): 16 s on one H100.", "TASK single point with a search for lower states in our DFT code (242 atoms): 160 s on 16 vCPUs (AMD EPYC)."]}